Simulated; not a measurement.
{"series": "Loss of X from Hf(OEt)X3 as a radical, in the gas", "what_changes": "the ligand X", "about": "These values are gathered from the members' own records, and the series may have further members that aren't given here. A pair of members is compared in the methods that have both. The methods disagree on it if two put it in opposite orders, each by more than any stated margin, and it's otherwise too close to tell if one is within that margin. Signs are counted likewise. A percentage is null where the mean size is within the margin. Agreement between methods doesn't show that they're right.", "quantities": [{"quantity": "the reaction's enthalpy at 298 K, in kJ/mol", "methods_and_checks": ["Single points, in Gaussian bases, on PBE0-D3(BJ) structures, with shared vibrational and spin–orbit terms. CCSD(T) is in a triple-zeta basis, with MP2's correction to quadruple zeta. A member may never have been made. The check that follows covers only the members that are marked as within it. On 30 measured transition metals' bond enthalpies (nearly all to F, Cl or methyl, and none of them to Zr or Hf), ωB97M-V is off by a mean of 18 kJ/mol (4.8%), and passes the marks that were set beforehand."], "members": [{"member": "HfCl3(OEt) (X = Cl)", "ωB97M-V": 512.0, "PBE0-D3(BJ)": 505.8, "r²SCAN-D4": 510.5, "ωB97M(2)": 509.4, "CCSD(T)": 508.7}, {"member": "Hf(NMe2)3(OEt) (X = NMe2, dimethylamido)", "ωB97M-V": 390.0, "PBE0-D3(BJ)": 370.6, "r²SCAN-D4": 361.6, "ωB97M(2)": 394.0, "CCSD(T)": 393.0}, {"member": "Hf(OMe)3(OEt) (X = OMe, methoxo)", "ωB97M-V": 483.0, "PBE0-D3(BJ)": 462.5, "r²SCAN-D4": 459.1, "ωB97M(2)": 485.0, "CCSD(T)": 496.0}], "agreement": {"margin": 4.0, "all methods": {"on_each_member's_sign": {"agree": 3, "disagree": 0}, "on_each_pair's_order": {"agree": 3, "disagree": 0}}, "PBE0-D3(BJ) against ωB97M-V": {"on_each_member's_sign": {"agree": 3, "disagree": 0}, "on_each_pair's_order": {"agree": 3, "disagree": 0}, "mean_difference": -15.4, "mean_absolute_difference_as_percent_of_the_mean_size": 3.3, "mean_absolute_difference_in_changes_between_members_as_percent_of_their_mean_size": 11.7}, "r²SCAN-D4 against ωB97M-V": {"on_each_member's_sign": {"agree": 3, "disagree": 0}, "on_each_pair's_order": {"agree": 3, "disagree": 0}, "mean_difference": -17.9, "mean_absolute_difference_as_percent_of_the_mean_size": 3.9, "mean_absolute_difference_in_changes_between_members_as_percent_of_their_mean_size": 22.0}, "ωB97M(2) against ωB97M-V": {"on_each_member's_sign": {"agree": 3, "disagree": 0}, "on_each_pair's_order": {"agree": 3, "disagree": 0}, "mean_difference": 1.13, "mean_absolute_difference_as_percent_of_the_mean_size": 0.6, "mean_absolute_difference_in_changes_between_members_as_percent_of_their_mean_size": 5.4}, "CCSD(T) against ωB97M-V": {"on_each_member's_sign": {"agree": 3, "disagree": 0}, "on_each_pair's_order": {"agree": 3, "disagree": 0}, "mean_difference": 4.23, "mean_absolute_difference_as_percent_of_the_mean_size": 1.4, "mean_absolute_difference_in_changes_between_members_as_percent_of_their_mean_size": 13.4}}}, {"quantity": "the length of the bond that breaks, in Å", "methods_and_checks": ["Relaxed in PBE0-D3(BJ), in the DFT code. On 33 measured gas-phase bond lengths, PBE0-D3(BJ) is off by a mean of 0.009 Å (0.5%), and passes the marks that were set beforehand."], "members": [{"member": "HfCl3(OEt) (X = Cl)", "PBE0-D3(BJ)": 2.327}, {"member": "Hf(NMe2)3(OEt) (X = NMe2, dimethylamido)", "PBE0-D3(BJ)": 2.035}, {"member": "Hf(OMe)3(OEt) (X = OMe, methoxo)", "PBE0-D3(BJ)": 1.916}]}]}